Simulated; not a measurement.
{"formula": "CrNi7", "space_group": "P4/mmm", "property": "optical response and colour of a metal", "method": {"name": "r²SCAN", "program": "dft", "known_error": "In our tests on 21 metals, its reflectance near 633 nm missed the measured one by 4 percentage points in the median, but by 19 to 28 in copper, TiN and AuAl₂, and in an earlier test by 38 in VN."}, "notes": ["The spectrum is that of independent particles, without local fields or spin–orbit coupling. The free electrons' damping isn't calculated, but taken as 0.1 eV. The transitions between bands are smeared by 0.1 eV, and their lifetimes, which would smooth peaks and dips, are left out.", "A reflectance is a flat surface's at normal incidence, and the colour is that of its mirror reflection in daylight. They and ε are means over polarisations. The film is free-standing and has that mean ε, and the sunlight is AM1.5G. The sphere is far smaller than the wavelength, and a value for a range is a mean over photon energy. The dip is the lowest clear local minimum from 390 to 750 nm, and its place is only rough.", "These are the figures of the magnetic order that is given, and can change much with that order. The plasma energy and colour can be far off if the moments are false.", "The lowest plasmon is taken as the first energy at which ε₁ rises through zero with an ε₂ under 2, or under 5 if that zero is sharp. The strongest peak of energy loss can lie far higher. Over 8 eV ε₁ often grazes zero, so the plasmon can be many eV wide, and another zero could have counted. Its energy hasn't been tested against measurement.", "The remaining notes are on the crystal's structure and ground state.", "r²SCAN puts the magnetic metals Cr, Fe and Co too low in energy beside many of their compounds, so one that has been made can seem unstable, most of all where that element is among its competing phases.", "r²SCAN can give a metal moments that are too large, or that the real one lacks, and can choose the wrong order."], "values": {"unscreened_plasma_energy_of_free_electrons_eV": 4.67, "least_unscreened_plasma_energy_over_polarisations_eV": 4.59, "polarisation_of_plasmon_and_onset": "none, as they are those of the mean ε", "lowest_plasmon_eV": 11.23, "interband_onset_eV": null, "reflectance_percent": {"450 nm": 71, "550 nm": 70, "633 nm": 71, "650 nm": 71}, "permittivity_at_633_nm": {"ε1": -17, "ε2": 33}, "dip_in_reflectance": {"wavelength_nm": 740, "reflectance_percent": 67}, "interband_ε2": {"0.5 eV": 67, "0.75 eV": 58, "1 eV": 63, "1.25 eV": 45, "1.5 eV": 37, "2 eV": 31, "3 eV": 12, "5 eV": 4.6}, "plasmonic_quality_−ε1/ε2_at_633_nm": 0.51, "colour_CIELAB": {"L*": 87, "a*": 0, "b*": 0, "C*": 0}, "sunlight_absorbed_by_an_opaque_piece_percent": 29, "daylight_through_a_10_nm_film_percent": 14, "width_of_hyperbolic_range_eV": 0.0, "absorption_of_a_small_sphere_in_water_um2_per_um3": {"400 to 700 nm": 11, "700 to 1350 nm": 3.2}, "mean_interband_ε2_from_800_to_2500_nm": 53}, "structure": {"cell": {"a": 4.968, "c": 3.489}, "sites": [["Cr", "1a", 0, 0, 0], ["Ni", "1c", 0.5, 0.5, 0], ["Ni", "2f", 0, 0.5, 0], ["Ni", "4k", 0.252, 0.252, 0.5]], "relaxed_in": "r²SCAN", "starting_structure": "a calculated one, made by putting other elements into a structure from the Materials Project or the Crystallography Open Database and relaxing it with the learned potential PET-OMat"}, "ground_state": {"method": "r²SCAN", "program": "dft", "energy_above_hull_meV_per_atom": 38, "magnetic_order": "ferrimagnetic"}, "notes_on_the_results": {"notes": ["The DFT code found the electrons' ground state again for the spectrum, with its own PAW datasets, at the structure that an earlier build had relaxed. The spectrum's ε₁ includes, at each photon energy, the part from the empty bands above those that are summed, and from the atoms' cores where their datasets allow that.", "The free electrons' plasma energy is 4.67 eV (4.7 across c and 4.6 along c). The mean ε₁ first rises through zero at 10.42 eV, but with an ε₂ of 2.1 that is too damped to count as a plasmon. With such a loss a zero counts only if its width is under a fifth of its energy, and this one's width is more than that energy. The lowest zero that is sharp, or has little loss, is the plasmon at 11.23 eV.", "Up to 8 eV, the mean ε₂ of the transitions between bands has a local peak of 7.3 at 6.0 eV. It is already over 1 at 0.3 eV, the lowest energy that is looked at, so no onset is given. A clear window, in which it stays under 1 just above the plasmon, is looked for only where the plasmon lies under 5 eV.", "At 633 nm, depending on the polarisation, it reflects 71% across c and 73% along c, a contrast of 2 points.", "Between 0.5 and 5 eV, a small sphere of it in water absorbs with its most prominent peak at 4.88 eV, where its cross-section for each volume is 107 μm² per μm³ and ε is −2.5 + 4.6i. The sphere's plasmon needs ε₁ near −3.5 and a small ε₂.", "ε₁ only grazes zero at the plasmon of 11.23 eV, so a small change in ε₁ would remove that crossing. From 10.89 eV, where it turns negative, up to the plasmon, it stays within 0.02 of zero."]}, "run_times": {"this_property": ["r²SCAN single point with independent-particle optics (8 atoms, 980 k-points, 73 empty bands, k·p interpolation between 490 of the k-points, spin-polarised): 39 s on 16 vCPUs (Intel Xeon)."]}}